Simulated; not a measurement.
{"formula": "Si2Se3S", "space_group": "Cm", "property": "point defect", "of": {"defect": "Al on Si's site"}, "method": {"name": "DD-RSH-CAM supercell at one k-point, with the atoms held where r²SCAN+rVV10 left them after a search in PBEsol, and corrected for its size", "program": "VASP 6.6.1, with our DFT code for the band gap and the permittivities, and pydefect 0.10.1 for the correction", "known_error": "Four deep acceptors' levels were 0.4 to 1.2 eV deeper than measured."}, "notes": ["Charges from +1 to −1 were calculated, in a supercell of 48 atoms whose images lie 11.5 Å apart. There, at one mean-value k-point, away from Γ, VASP relaxed eight defect structures with PBEsol, and then, with r²SCAN+rVV10, the best at each charge that the defect held. A relaxation stops, often at its first step in the second functional, once it is predicted to gain under 4 meV more in the first or 8 meV in the second, and that gain is counted. One that runs out of steps may have up to 50 meV left. The size correction (after Kumagai and Oba) uses a static permittivity of 4.0 to 8.8 by axis.", "Only the nearest neighbours are listed, so longer bonds may be left out.", "The remaining notes are on the crystal's structure and ground state.", "The gap in r²SCAN+rVV10 is typically 20 to 30% too narrow, by our tests."], "caution": "Some of these results are doubtful; see the notes after them.", "structure": {"cell": {"a": 11.293, "b": 5.759, "c": 5.856, "beta": 121.02}, "sites": [["Si", "4b", 0, 0.2467, 0], ["Se", "2a", 0.1249, 0, 0.3472], ["Se", "2a", 0.3727, 0, 0.0863], ["Se", "2a", 0.6225, 0, 0.9012], ["S", "2a", 0.8865, 0, 0.6876]], "relaxed_in": "r²SCAN+rVV10", "starting_structure": "a calculated one from the Open Quantum Materials Database"}, "values": {"host_band_gap_eV": 3.66, "stable_charges": [0, -1], "further_charges_may_be_stable": true, "transition_levels": [{"charges": "0/-1", "above_valence_band_eV": 0.96, "below_conduction_band_eV": 2.71}]}, "ground_state": {"method": "r²SCAN+rVV10", "program": "our DFT code", "energy_above_hull_meV_per_atom": 17, "magnetic_order": "none"}, "notes_on_the_results": {"notes": ["VASP then ran DD-RSH-CAM on three of the defect's structures and on the perfect cell, with the atoms held. Those are the states that were stable in r²SCAN or might become so, and the hybrid hasn't tested any other charge. The valence-band top is the perfect cell's highest level, moved by r²SCAN's step from its k-point to the true top, and the gap of 3.7 eV is DD-RSH-CAM's by our DFT code. DD-RSH-CAM's share of exact exchange falls from 100% at short range to 22% at long range, which is the inverse of the crystal's electronic permittivity, and is half way between at 0.4 Å.", "As the Fermi level rises through the gap, the defect's charge goes from 0 to −1. (0/−1) lies 0.96 eV above the valence-band top and 2.71 eV below the conduction-band bottom. No positive state was found to be stable in the gap (but no starting structure put a second hole into the first one's distortion).", "Counting from the valence-band top, the study from r²SCAN+rVV10's energies, in HSE06's gap of 2.9 eV, has (0/−1) at 0.97 eV. That puts (0/−1) 1.92 eV below HSE06's conduction-band bottom. That study's energy at a charge of 0 isn't plain r²SCAN's, whose self-interaction tends to spread a carrier. The trapped hole's energy is taken from its orbital, as calculated in the same structure without that carrier.", "At a charge of −1, it has 1 S at 2.25 Å and 3 Se at 2.38 Å, where Si had 1 S at 2.14 Å and 3 Se at 2.28 Å. At a charge of 0, with one unpaired electron and 42% of the atoms' spin on one Se, it has 1 S at 2.24 Å and 3 Se at 2.36 to 2.42 Å, where Si had 1 S at 2.14 Å and 3 Se at 2.28 Å.", "With self-interaction taken out, the study in r²SCAN traps a hole 0.97 eV from the valence-band top, at a charge of 0. Methods can differ by half an eV or more on such a carrier, even on one structure.", "At a charge of +1 at least one starting structure didn't settle, or rearranged the whole cell, and is left out."]}, "run_times": {"this_property": ["Our DFT code, r²SCAN DFPT permittivity and Born charges with their ground state (6 atoms, 120 k-points, further k-points of its own for the field's response): 11 s on 16 vCPUs (AMD EPYC).", "Our DFT code, RPA@r²SCAN dielectric matrix at one q-point with its ground state (6 atoms, 4 k-points, 681 empty bands, 150 eV screening cutoff): 10 s on 16 vCPUs (AMD EPYC).", "Our DFT code, DD-RSH-CAM single point (6 atoms, 60 k-points): 57 s on 16 vCPUs (AMD EPYC).", "Our DFT code, DD-RSH-CAM's screened stand-in single point with band energies (6 atoms, 60 k-points, bands at 3 k-points): 72 s on 16 vCPUs (AMD EPYC).", "Our DFT code, r²SCAN single point, 2 runs (6 atoms): 9 s (60 k-points) and 13 s (245 k-points) on 4 vCPUs (AMD EPYC).", "Our DFT code, r²SCAN single point with band energies, 3 runs (6 atoms): from 8 s (60 k-points, bands at 15 k-points) to 16 s (60 k-points, bands at 118 k-points) on 4 vCPUs (AMD EPYC), summing to 36 s.", "Our DFT code, HSE06 single point with band energies (6 atoms, 60 k-points, bands at 3 k-points): 42 s on 16 vCPUs (AMD EPYC).", "Our DFT code, r²SCAN DFPT Γ-point phonons, permittivity and Born charges with their ground state (6 atoms, 120 k-points, further k-points of its own for the field's response): 22 s on 16 vCPUs (AMD EPYC).", "pydefect, finite-size charge corrections, 18 runs: 2 to 3 s each on 4 vCPUs (AMD EPYC), summing to 39 s.", "Its runs, timed or not, include those on the perfect crystal, and the semilocal search for the defect's structures."]}}